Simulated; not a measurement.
{"formula": "Cu3NbTe3S", "space_group": "R3m", "property": "electric field gradients and quadrupole couplings", "method": {"name": "r²SCAN+rVV10", "program": "dft", "known_error": "In our tests on 74 crystals, 83 quadrupole couplings of various elements lay typically 10% from the measured ones, and within 25% four times in five, though small ones can be far off."}, "notes": ["The gradients are for atoms at rest. Vzz is the tensor's principal value of largest size. A coupling is the size of eQVzz/h, for the isotope's tabulated quadrupole moment Q (Stone, IAEA, INDC(NDS)-0833, 2021).", "Spin–orbit coupling is left out, which can move the gradients at and beside Te. In our tests it moved some heavy elements' by next to nothing, and Bi's in Bi₂Se₃ by over half.", "The remaining notes are on the crystal's structure and ground state.", "r²SCAN+rVV10 puts Cu's and Ag's filled d levels too high, so such a compound's gap is typically 0.6 to 1.1 eV too narrow, and can close."], "values": {"sites": {"Cu": {"Vzz_1e21_V_per_m2": -1.8, "asymmetry": 0.13, "Vzz_axis": "at 48° to its shortest bond (to S)", "isotope": "63Cu", "quadrupole_coupling_size_MHz": 9.55, "highest_NQR_line_MHz": 4.79}, "Nb": {"Vzz_1e21_V_per_m2": -1.78, "asymmetry": 0.0, "isotope": "93Nb", "quadrupole_coupling_size_MHz": 13.7, "highest_NQR_line_MHz": 2.29}, "Te": {"Vzz_1e21_V_per_m2": -10.3, "asymmetry": 0.13}, "S": {"Vzz_1e21_V_per_m2": -5.05, "asymmetry": 0.0, "isotope": "33S", "quadrupole_coupling_size_MHz": 8.47, "highest_NQR_line_MHz": 4.24}}}, "structure": {"cell": {"a": 8.12, "c": 10.241}, "sites": [["Cu", "9b", 0.1605, 0.8395, 0], ["Nb", "3a", 0, 0, 0.1706], ["Te", "9b", 0.1777, 0.8223, 0.2547], ["S", "3a", 0, 0, 0.9445]], "relaxed_in": "r²SCAN+rVV10", "starting_structure": "a calculated one, made by putting other elements into a structure from the Materials Project or the Crystallography Open Database and relaxing it with the learned potential PET-OMat"}, "ground_state": {"method": "r²SCAN+rVV10", "program": "dft", "energy_above_hull_meV_per_atom": 22, "magnetic_order": "none"}, "notes_on_the_results": {"notes": ["Among the atoms of Cu, Vzz lies along 3 different directions.", "By Löwdin's projections, Cu's d orbitals hold 9.76 electrons, and dxy + dx²−y² − (dxz + dyz)/2 − dz² is +0.03, with z along the axis of Vzz. These counts move charge from anions to cations, so they compare only between sites with like neighbours, and to about 0.03 electron. A positive imbalance makes Vzz more positive, but uneven p orbitals, which aren't counted, often outweigh it."]}, "run_times": {"this_property": ["r²SCAN+rVV10 single point with electric field gradients (8 atoms, 256 k-points): 22 s on 4 vCPUs (AMD EPYC).", "r²SCAN+rVV10 single point (8 atoms, 256 k-points): 29 s on 4 vCPUs (AMD EPYC).", "Together these used 3.4 vCPU-minutes."]}}